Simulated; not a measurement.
{"formula": "MgBeO2", "space_group": "Pna2_1", "property": "point defect", "of": {"defect": "interstitial Be"}, "method": {"name": "DD-RSH-CAM supercell at one k-point, with the atoms held where r²SCAN left them after a search in PBEsol, and corrected for its size", "program": "VASP 6.6.1, with our DFT code for the band gap and the permittivities, and pydefect 0.10.1 for the correction"}, "notes": ["Charges from +2 to 0 were calculated, in a supercell of 128 atoms whose images lie 11.1 Å apart. There, at one mean-value k-point, away from Γ, VASP relaxed seven defect structures with PBEsol, and then, with r²SCAN, the best at each charge that the defect held. A relaxation stops, often at its first step in the second functional, once it is predicted to gain under 4 meV more in the first or 8 meV in the second, and that gain is counted. One that runs out of steps may have up to 50 meV left. The size correction (after Kumagai and Oba) uses a static permittivity of 6.5 to 7.8 by axis.", "Each charge's spin was chosen at a k-point that splits degenerate levels, and in PBEsol unless another came close there, so a higher one may be the true one. Only its likeliest places were calculated, so a lower one may have been missed. Only the nearest neighbours are listed, so longer bonds may be left out.", "The remaining notes are on the crystal's structure and ground state.", "The gap in r²SCAN is typically 20 to 30% too narrow, by our tests."], "caution": "Some of these results are doubtful; see the notes after them.", "structure": {"cell": {"a": 5.135, "b": 6.017, "c": 4.679}, "sites": [["Mg", "4a", 0.099, 0.1213, 0], ["Be", "4a", 0.0703, 0.6247, 0.0152], ["O", "4a", 0.0468, 0.5982, 0.3634], ["O", "4a", 0.1083, 0.1504, 0.4261]], "relaxed_in": "r²SCAN", "starting_structure": "a calculated one from the Alexandria database"}, "values": {"host_band_gap_eV": 8.7, "stable_charges": [2, 1, 0], "further_charges_may_be_stable": true, "transition_levels": [{"charges": "+2/+1", "above_valence_band_eV": 6.97, "below_conduction_band_eV": 1.73}, {"charges": "+1/0", "above_valence_band_eV": 7.06, "below_conduction_band_eV": 1.64}]}, "ground_state": {"method": "r²SCAN", "program": "our DFT code", "energy_above_hull_meV_per_atom": 103, "magnetic_order": "none"}, "notes_on_the_results": {"notes": ["VASP then ran DD-RSH-CAM on three of the defect's structures and on the perfect cell, with the atoms held. Those are the states that were stable in r²SCAN or might become so, and the hybrid hasn't tested any other charge. The valence-band top is the perfect cell's highest level, moved by r²SCAN's step from its k-point to the true top, and the gap of 8.7 eV is DD-RSH-CAM's by our DFT code. DD-RSH-CAM's share of exact exchange falls from 100% at short range to 35% at long range, which is the inverse of the crystal's electronic permittivity, and is half way between at 0.3 Å.", "As the Fermi level rises through the gap, the defect's charge goes from +2 to +1, then 0. (+2/+1) lies 6.97 eV above the valence-band top and 1.73 eV below the conduction-band bottom. (+1/0) lies 7.06 eV above the valence-band top and 1.64 eV below the conduction-band bottom. No negative state was found to be stable in the gap.", "Counting from the valence-band top, the study from r²SCAN's energies, in HSE06's gap of 6.6 eV, has (+2/+1) at 5.41 eV; (+1/0) at 5.65 eV. That puts (+2/+1) 1.14 eV and (+1/0) 0.90 eV below HSE06's conduction-band bottom.", "At a charge of +2, it has 3 O at 1.52 to 1.55 Å. At a charge of +1, with one unpaired electron and 45% of the atoms' spin on one Be, it has 3 O at 1.57 to 1.65 Å. At a charge of 0, it has 2 O at 1.50 to 1.65 Å.", "At a charge of 0, DD-RSH-CAM leaves a force of 0.7 eV/Å, net of any in the perfect cell, on an atom, so that state might gain up to some tenths of an eV by relaxing.", "No run was made at a negative charge, since the search stops where PBEsol shows no level of the defect's own for more electrons, so such a state isn't ruled out.", "The charge +1 is stable by only 0.04 eV, which is within this method's error, so it may not be stable at all. In our tests on nine oxides of Zn, Cd or main-group metals, DD-RSH-CAM's gap was always wider than the measured one, by 0.7 eV on average. So this gap may be too wide, and levels may lie nearer one edge or both than is given."], "on_the_method": {"known_error": "This sort of defect wasn't checked systematically, but donors' levels deeper than 0.1 eV were 0.4 eV from measured ones on average, and anion vacancies' 0.2 eV."}}, "run_times": {"this_property": ["Our DFT code, r²SCAN DFPT permittivity and Born charges with their ground state (16 atoms, 72 k-points, further k-points of its own for the field's response): 10 s on 16 vCPUs (AMD EPYC).", "Our DFT code, RPA@r²SCAN dielectric matrix at one q-point with its ground state (16 atoms, 4 k-points, 1,297 empty bands, 150 eV screening cutoff): 26 s on 16 vCPUs (Intel Xeon).", "Our DFT code, DD-RSH-CAM single point (16 atoms, 36 k-points): 31 s on 16 vCPUs (Intel Xeon).", "Our DFT code, DD-RSH-CAM's screened stand-in single point with band energies (16 atoms, 36 k-points, bands at 1 k-point): 32 s on 16 vCPUs (Intel Xeon).", "Our DFT code, r²SCAN single point (16 atoms, 72 k-points): 13 s on 4 vCPUs (Intel Xeon).", "Our DFT code, HSE06 single point with band energies (16 atoms, 36 k-points, bands at 1 k-point): 20 s on 16 vCPUs (Intel Xeon).", "Our DFT code, r²SCAN single point with band energies (16 atoms, 180 k-points, bands at 4 k-points): 17 s on 4 vCPUs (Intel Xeon).", "Our DFT code, r²SCAN DFPT Γ-point phonons, permittivity and Born charges with their ground state (16 atoms, 72 k-points, further k-points of its own for the field's response): 23 s on 16 vCPUs (AMD EPYC).", "pydefect, finite-size charge corrections, 9 runs: 2 to 3 s each on 4 vCPUs, summing to 21 s.", "Its runs, timed or not, include those on the perfect crystal, and the semilocal search for the defect's structures."]}}